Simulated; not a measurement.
{"formula": "Y3Ga5O12", "space_group": "Ia-3d", "property": "sound speeds, the Debye temperature, and rough estimates of the thermal conductivity", "method": {"name": "Christoffel's equation for sound, starting from the crystal as relaxed in r²SCAN+D3", "program": "dft", "run_in": "r²SCAN+D3", "by_quantity": ["Debye temperature, longitudinal speed of sound, transverse speed of sound: r²SCAN+D3, from the elastic constants"], "in_general": "The elastic constants, from strained cells in the ground state's own method, give the speeds and the Debye temperature. Cahill's model gives the conductivity of a glass, and Slack's formula a rough one for the crystal, with no scattering calculated and the anharmonicity guessed from Poisson's ratio. In our test on 51 measured crystals, with r²SCAN's elastic constants, Slack's was typically off by a factor of 2.6, either way. The ground state's own program gives the stresses. Our own scripts fit the elastic constants to them, and apply the published formulas."}, "structure": {"cell": {"a": 12.248}, "sites": [["Y", "24c", 0.125, 0, 0.25], ["Ga", "16a", 0, 0, 0], ["Ga", "24d", 0.375, 0, 0.25], ["O", "96h", 0.0277, 0.0555, 0.6499]], "relaxed_in": "r²SCAN+D3", "starting_structure": "a measured one from the Crystallography Open Database"}, "values": {"longitudinal_sound_speed_of_a_polycrystal_in_km/s": 7.18, "shear_sound_speed_of_a_polycrystal_in_km/s": 3.95, "Debye_mean_of_the_sound_speeds_in_km/s": 4.4, "highest_sound_speed_in_any_direction_in_km/s": 7.24, "lowest_sound_speed_in_any_direction_in_km/s": 3.84, "acoustic_impedance_of_a_polycrystal_in_MRayl": 41.9, "Debye_temperature_from_the_elastic_constants_in_K": 581, "least_lattice_thermal_conductivity_at_300_K_by_Cahill's_model_in_W/(m_K)": 1.31, "lattice_thermal_conductivity_at_300_K_by_Slack's_formula_in_W/(m_K)": 3.6}, "notes_on_the_results": {"notes": ["Sound, from the elastic constants by the DFT code's r²SCAN+D3: in a polycrystal 7.18 km/s lengthwise and 3.95 in shear, from a bulk modulus of 179 GPa, a shear modulus of 91.0 GPa and a density of 5.84 g/cm³. Its acoustic impedance is 41.9 MRayl.", "The three waves' speeds in km/s are 7.10, 4.03 and 4.03 along a. Over all directions they range from 3.84 to 7.24.", "Debye temperature: 581 K, from a mean speed of 4.40 km/s, which is over the single crystal's directions and weights the slowest waves most.", "Cahill's model gives 1.31 W/(m K) at 300 K for the conductivity that its lattice would have as a glass, which is roughly the least that it could have.", "Slack's formula gives 3.6 W/(m K) at 300 K, for 80 atoms in the primitive cell and a Grüneisen parameter of 1.67, which is only guessed from Poisson's ratio, 0.28. No scattering of phonons was calculated."]}, "run_times": {"this_calculation": ["r²SCAN+D3 relaxation in a fixed cell for the elastic constants, 2 runs (80 atoms, 3×3×3 k-mesh, 6 steps): 1.9 to 2.9 min each on 16 vCPUs (AMD EPYC)."]}}